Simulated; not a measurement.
{"formula": "BaZr4(PO4)6", "space_group": "R-3", "property": "point defect", "of": {"defect": "Zr vacancy", "site": ["Zr", "6c", 0, 0, 0.1509]}, "method": {"name": "r²SCAN supercell at one k-point, searched from several starting structures in PBEsol, corrected for its size, and set against HSE06's band edges", "program": "VASP 6.6.1, with our DFT code for the band edges and the permittivity, and pydefect 0.10.1 for the correction"}, "notes": ["Only the nearest neighbours are listed, so longer bonds may be left out.", "The remaining notes are on the crystal's structure and ground state.", "The gap in r²SCAN is typically 20 to 30% too narrow, by our tests."], "caution": "Some of these results are doubtful; see the notes after them.", "structure": {"cell": {"a": 8.673, "c": 24.121}, "sites": [["Ba", "3a", 0, 0, 0], ["Zr", "6c", 0, 0, 0.1509], ["Zr", "6c", 0, 0, 0.3522], ["P", "18f", 0.0049, 0.2885, 0.7483], ["O", "18f", -0.0201, 0.1818, 0.8013], ["O", "18f", -0.0047, 0.8129, 0.9073], ["O", "18f", 0.0733, 0.223, 0.7002], ["O", "18f", 0.0573, 0.2194, 0.3989]], "relaxed_in": "r²SCAN", "starting_structure": "a measured one from the Crystallography Open Database"}, "values": {"stable_charges": null, "transition_levels": null, "formation_energy_with_fermi_level_at_valence_band_top_eV": null, "formation_energy_with_fermi_level_in_mid_gap_eV": null}, "ground_state": {"method": "r²SCAN", "program": "our DFT code", "energy_above_hull_meV_per_atom": 0, "magnetic_order": "none"}, "notes_on_the_results": {"notes": ["Charges from +4 to −4 were calculated, in a supercell of 105 atoms whose images lie 9.5 Å apart. There, at one mean-value k-point, away from Γ, VASP relaxed 72 defect structures with PBEsol, and then, with r²SCAN, the best at each charge that the defect held. A relaxation stops, often at its first step in the second functional, once it is predicted to gain under 4 meV more in the first or 8 meV in the second, and that gain is counted. One that runs out of steps may have up to 50 meV left. The size correction (after Kumagai and Oba) uses a static permittivity of 9.3 to 12.1 by axis. Of two sites it is on the one that is lowest at a charge of −4, by 0.18 eV in PBEsol. Its other charges were started only there, and on another site its levels may differ.", "The band edges are HSE06's, by our DFT code, 6.4 eV apart. Aligned by the mean electrostatic potential, HSE06's valence-band top lies 0.82 eV below r²SCAN's, and its conduction-band bottom 0.37 eV above r²SCAN's, whose gap is 5.24 eV with the supercell's settings. Unless it is said below, a deep level stays put while those edges move, so its depth changes by that edge's shift.", "The defect's levels aren't settled, since at a charge of +4, 0, −1 and −2 a run didn't finish or didn't settle.", "The study goes on without counting those runs of the defect, so none of the numbers below is settled. As the Fermi level rises through the gap, the defect's charge goes from +3 to +2, then +1, then −1, then −2, then −3, then −4. (+3/+2) lies 0.91 eV above the valence-band top and 5.52 eV below the conduction-band bottom. (+2/+1) lies 1.07 eV above the valence-band top and 5.36 eV below the conduction-band bottom. (+1/−1) lies 1.79 eV above the valence-band top and 4.63 eV below the conduction-band bottom. It takes more than one electron at once (negative U), and there the charge 0 lies 0.26 eV higher. (−1/−2) lies 2.19 eV above the valence-band top and 4.24 eV below the conduction-band bottom. (−2/−3) lies 3.03 eV above the valence-band top and 3.40 eV below the conduction-band bottom. (−3/−4) lies 3.36 eV above the valence-band top and 3.07 eV below the conduction-band bottom.", "At a charge of −4, its 6 nearest O (at first 2.03 to 2.13 Å away) move by 0.1 to 0.7 Å outwards. At a charge of −3, with one unpaired electron and 84% of the atoms' spin on two O, its 6 nearest O (at first 2.03 to 2.13 Å away) move by up to 0.5 Å outwards. At a charge of −2, one O atom nearby moves 1.2 Å away from the site, and then has 1 P at 1.53 Å and 1 Zr at 2.19 Å, while 5 other O atoms move 0.6 to 1.1 Å, and two O have formed a bond of 1.51 Å. At a charge of −1, with one unpaired electron and 72% of the atoms' spin on one O, one O atom nearby moves 1.3 Å, and then has 1 O at 1.50 Å and 1 P at 1.65 Å, while 2 other O atoms move 0.9 Å. At a charge of +1, with one unpaired electron and 93% of the atoms' spin on two O, one O atom nearby moves 2.3 Å, and then has 1 O at 1.35 Å, while one other O atom moves 1.3 Å, and 4 atoms have between them formed 2 O–O bonds of 1.35 to 1.50 Å.", "Formation energy, not settled: 5.76 eV with the Fermi level in mid-gap (4.63 eV at the valence-band top and −6.95 eV at the conduction-band bottom), under the conditions of growth that favour the defect most, with a chemical potential, counted from the element at 0 K, of −9.87 eV for Zr, in equilibrium with O₂ gas at 1000 K and 1 bar, solid ZrP₂O₇ (structure by analogy) and solid BaZr(PO₄)₂ from the Materials Project. Under the conditions that favour it least, it costs 5.76 eV more. Where the energy is below zero, the defect would form until it had moved the Fermi level.", "At a charge of −4 the defect can capture a hole from the valence-band top, which frees 3.36 eV. Its luminescence isn't settled, since its levels aren't, so these numbers are only for information. The atoms then move, by 5.5 amu^½ Å in mass-weighted distance, and give 1.04 eV to phonons, so the emission peaks at 2.32 eV. Of that relaxation, 0.39 eV is the correction for the cell's size, mostly for the ions' polarisation beyond it. The motion and its forces are only those within the cell. By the forces that set off that motion, the phonons' mean energy is 81 meV, and so the Huang–Rhys factor is 13. That makes the band 0.69 eV wide at half its height in the cold, and 0.72 eV at 300 K. The two states' parabolas cross 1.3 eV up, which is the classical barrier to capture without light. Any error in HSE06's gap passes into these energies.", "At a charge of +4, +3, 0, −1 and −2 at least one starting structure didn't settle, or rearranged the whole cell, and is left out. At a charge of −2 or above, the vacancy's holes can bond the anions around it in many ways. So further starting structures brought those anions together, or moved one towards the empty site. The most promising new structures, if any, were also relaxed in r²SCAN, and count where it finds them clearly lower. A still lower one isn't ruled out."], "on_the_method": {"known_error": "This sort of defect wasn't checked systematically, but donors' levels deeper than 0.1 eV were 0.4 eV from measured ones on average, and anion vacancies' 0.6 eV; formation energies were 0.5 eV off for Schottky and Frenkel pairs, nearly all in halides, and a like calculation of neutral oxygen vacancies was 0.8 eV off."}}, "run_times": {"this_property": ["Our DFT code, r²SCAN single point (35 atoms, 25 k-points): 15 s on 4 vCPUs (AMD EPYC).", "Our DFT code, HSE06 single point with band energies (35 atoms, 16 k-points, bands at 2 k-points): 2.0 min on 16 vCPUs (AMD EPYC).", "Our DFT code, r²SCAN single point with band energies (35 atoms, 50 k-points, bands at 4 k-points): 12 s on 16 vCPUs (AMD EPYC).", "Our DFT code, r²SCAN DFPT Γ-point phonons, permittivity and Born charges with their ground state (35 atoms, 25 k-points, further k-points of its own for the field's response): 83 s on 16 vCPUs (AMD EPYC).", "pydefect, finite-size charge corrections, 61 runs: 2 to 8 s each on 4 vCPUs, summing to 2.8 min.", "Its runs, timed or not, include those on the perfect crystal, and any on an element, but not those behind its hull of competing phases."]}}